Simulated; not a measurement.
{"formula": "Ba2ZnBi2", "space_group": "Ibam", "property": "point defect", "of": {"defect": "Bi on Zn's site"}, "method": {"name": "r²SCAN+rVV10 supercell at one k-point, searched from several starting structures in PBEsol, corrected for its size, and set against HSE06's band edges", "program": "VASP 6.6.1, with our DFT code for the band edges and the permittivity, and pydefect 0.10.1 for the correction"}, "notes": ["Charges from +3 to −3 were calculated, in a supercell of 50 atoms whose images lie 13.4 Å apart. There, at one mean-value k-point, away from Γ, VASP relaxed 25 defect structures with PBEsol, and then, with r²SCAN+rVV10, the best at each charge that the defect held. A relaxation stops, often at its first step in the second functional, once it is predicted to gain under 4 meV more in the first or 8 meV in the second, and that gain is counted. One that runs out of steps may have up to 50 meV left. The size correction (after Kumagai and Oba) uses a static permittivity of 17 to 26 by axis.", "The remaining notes are on the crystal's structure and ground state.", "Without spin–orbit coupling, the gap in r²SCAN+rVV10 of a compound of Pb, Bi or Po can be far wider than the real one, as it is in PbTe and Bi₂Te₃.", "With spin–orbit coupling a gap in r²SCAN+rVV10 is usually too narrow, so it needn't be nearer the real one than the gap without."], "caution": "Some of these results are doubtful; see the notes after them.", "structure": {"cell": {"a": 7.299, "b": 14.372, "c": 7.096}, "sites": [["Ba", "8j", 0.207, 0.3647, 0], ["Zn", "4a", 0, 0, 0.25], ["Bi", "8j", 0.2088, 0.1129, 0]], "relaxed_in": "r²SCAN+rVV10", "starting_structure": "a measured one from the Crystallography Open Database"}, "values": {"host_band_gap_eV": 0.55, "stable_charges": [1, -1], "transition_levels": [{"charges": "+1/-1", "above_valence_band_eV": 0.23, "below_conduction_band_eV": 0.32}], "formation_energy_with_fermi_level_at_valence_band_top_eV": {"+1": 1.28, "0": 1.66, "-1": 1.74, "-2": 2.43}, "formation_energy_with_fermi_level_in_mid_gap_eV": 1.46, "growth_for_these_energies": {"favours_the_defect": "most", "chemical_potentials_from_elements_at_0_K_eV": {"Bi": -0.14, "Zn": -0.07}, "in_equilibrium_with": ["solid Ba₂Bi₃ from the Materials Project"]}, "opposite_growth": {"chemical_potentials_from_elements_at_0_K_eV": {"Bi": -0.75, "Zn": -0.12}, "in_equilibrium_with": ["solid BaZn₁₃ from the Materials Project", "solid Ba₅Bi₄ (structure by analogy)"], "adds_to_formation_energy_eV": 0.57}, "capture_of_a_carrier": {"charge_before": 0, "captures": "hole", "zero_phonon_line_eV": 0.38, "relaxation_energy_eV": 0.3, "mean_phonon_energy_meV": 10, "huang_rhys_factor": 29.7, "classical_barrier_to_nonradiative_capture_eV": 0.01, "emission_peak_if_radiative_eV": null, "emission_width_at_300_K_eV": null}}, "ground_state": {"method": "r²SCAN+rVV10", "program": "our DFT code", "energy_above_hull_meV_per_atom": 0, "magnetic_order": "none"}, "notes_on_the_results": {"notes": ["Aligned by the mean electrostatic potential, HSE06's valence-band top lies 0.12 eV below r²SCAN+rVV10's, and its conduction-band bottom 0.16 eV above r²SCAN+rVV10's, whose gap is 0.27 eV with the supercell's settings. Spin–orbit coupling is left out, and may narrow that gap by up to about 1 eV. Unless it is said below, a deep level stays put while those edges move, so its depth changes by that edge's shift.", "The level (+1/−1) takes more than one electron at once (negative U), and there the charge 0 lies 0.15 eV higher.", "At a charge of +1, it has 4 Bi at 3.06 Å, 4 Ba at 3.53 Å and 2 Zn at 3.60 Å, where Zn had 4 Bi at 2.85 Å, 4 Ba at 3.39 Å and 2 Zn at 3.55 Å. At a charge of −1, it has 2 Bi at 2.95 Å and 4 Ba at 3.27 to 3.38 Å, where Zn had 4 Bi at 2.85 Å and 4 Ba at 3.39 Å (of which 2 Ba are now 5.50 to 5.53 Å away and 2 Bi are now 5.32 to 5.39 Å away), and lies 3.0 Å off the site.", "At a charge of 0 the defect can capture a hole from the valence-band top, which frees 0.38 eV. The atoms then move, by 6.3 amu^½ Å in mass-weighted distance, and give 0.30 eV to phonons, so the emission peaks at 0.08 eV. Of that relaxation, 0.04 eV is the correction for the cell's size, mostly for the ions' polarisation beyond it. The motion and its forces are only those within the cell. By the forces that set off that motion, the phonons' mean energy is 10 meV, and so the Huang–Rhys factor is 30. That makes the band 0.13 eV wide at half its height in the cold, and 0.29 eV at 300 K. The two states' parabolas cross 0.01 eV up, which is the classical barrier to capture without light. Any error in HSE06's gap passes into these energies. This capture is at the level (+1/0), 0.38 eV above the valence-band top and 0.17 eV below the conduction-band bottom. That isn't among the levels above, since the state at a charge of 0 misses being stable by 0.15 eV where it comes nearest. In that state, with one unpaired electron and 59% of the atoms' spin on two Bi, it has 4 Bi at 3.03 to 3.39 Å, 4 Ba at 3.30 to 3.56 Å and 1 Zn at 3.46 Å, where Zn had 4 Bi at 2.85 Å, 4 Ba at 3.39 Å and 1 Zn at 3.55 Å, and lies 0.3 Å off the site. Stiff modes rule the phonons' mean energy, so the Huang–Rhys factor is a lower bound. By these energies so much of what the capture frees goes to phonons that it would hardly give light, so its peak and width are only for information. In our tests in GaN, this method's emission peaks were 0.15 to 0.9 eV too low.", "Not every starting structure settled in the search for a distortion that traps a hole at a charge of −1, so a lower state at a charge of 0 may have been missed.", "These numbers aren't settled, and are only for information. With the Fermi level at the valence-band top, the formation energy came out at 3.34 eV at a charge of −3.", "At a charge of −1 it has moved so far that it is really an interstitial beside a vacancy. Only the nearest neighbours are listed, so longer bonds may be left out.", "The remaining notes are on the crystal's structure and ground state.", "Spin–orbit coupling takes the ground state's density of states at the Fermi level from 0.00 to 0.07 per eV per atom."], "on_the_method": {"known_error": "This sort of defect wasn't checked systematically, but donors' levels deeper than 0.1 eV were 0.4 eV from measured ones on average, and anion vacancies' 0.6 eV; formation energies were 0.5 eV off for Schottky and Frenkel pairs, nearly all in halides, and a like calculation of neutral oxygen vacancies was 0.8 eV off."}}, "run_times": {"this_property": ["Our DFT code, r²SCAN single point, 2 runs (10 atoms): 9 s (32 k-points) and 12 s (120 k-points) on 4 vCPUs (AMD EPYC).", "Our DFT code, r²SCAN single point with band energies (10 atoms, 72 k-points, bands at 80 k-points): 10 s on 16 vCPUs (AMD EPYC).", "Our DFT code, r²SCAN single point with band energies (10 atoms, 72 k-points, bands at 22 k-points): 17 s on 4 vCPUs (AMD EPYC).", "Our DFT code, HSE06 single point with band energies (10 atoms, 48 k-points, bands at 2 k-points): 96 s on 16 vCPUs (Intel Xeon).", "Our DFT code, r²SCAN single point with band energies (10 atoms, 48 k-points, bands at 4 k-points): 13 s on 4 vCPUs (Intel Xeon Platinum 8488C).", "Our DFT code, r²SCAN DFPT Γ-point phonons, permittivity and Born charges with their ground state (10 atoms, 120 k-points, 7×7×7 k-mesh for the density and further k-points of its own for the field's response): 11 s on one H100 GPU.", "pydefect, finite-size charge corrections, 28 runs: 2 to 4 s each on 4 vCPUs, summing to 76 s.", "Its runs, timed or not, include those on the perfect crystal, and any on an element, but not those behind its hull of competing phases."]}}